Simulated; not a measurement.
{"formula": "K2Ga2Sb2O7", "space_group": "P-3m1", "property": "Bader charges", "method": {"name": "r²SCAN, with Bader's analysis of the density", "program": "our DFT code", "known_error": "In our tests on over 100 crystals, our DFT code's and VASP's mean charges of an element differed by 0.01 e in the median, and by about 0.3 e at most, in perchlorates, where our DFT code's match a calculation with all the electrons."}, "notes": ["Sites are numbered by element in the order of the structure's list, and are given only where an element's atoms differ by 0.05 e or more.", "A Bader charge is not an oxidation state: in a salt it's usually smaller, and in an alloy it also counts how the atoms share the space.", "Our own script averages the atoms' charges, and gives any maximum of the density on a bond between two like atoms of a non-metal or metalloid to those atoms.", "The values leave out spin–orbit coupling.", "The remaining notes are on the crystal's structure and ground state.", "The gap in r²SCAN is typically 20 to 30% too narrow, by our tests."], "values": {"mean_charges_e": {"K": 0.87, "Ga": 1.96, "Sb": 1.82, "O": -1.33}, "charges_of_unlike_sites_e": {"O1": -1.4, "O2": -1.32}, "mean_basin_volumes_Å3": {"K": 20.2, "Ga": 9.1, "Sb": 27.2, "O": 17.5}}, "structure": {"cell": {"a": 5.744, "c": 8.241}, "sites": [["K", "2d", "1/3", "2/3", 0.4097], ["Ga", "2c", 0, 0, 0.2169], ["Sb", "2d", "1/3", "2/3", 0.8365], ["O", "1a", 0, 0, 0], ["O", "6i", 0.1725, 0.8275, 0.7011]], "relaxed_in": "r²SCAN", "starting_structure": "a calculated one, made by putting other elements into a structure from the Materials Project or the Crystallography Open Database and relaxing it with the learned potential PET-OMat"}, "ground_state": {"method": "r²SCAN", "program": "our DFT code", "energy_above_hull_meV_per_atom": 0, "magnetic_order": "none"}, "run_times": {"this_property": ["Our DFT code, r²SCAN single point with Bader charges (13 atoms, 240 k-points): 25 s on 4 vCPUs (Intel Xeon)."]}}